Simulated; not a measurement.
{"formula": "CuZn2MnSe4", "space_group": "I-42m", "property": "relaxed structure and formation energy", "method": {"name": "r²SCAN", "program": "dft", "known_error": "On magnetic metals in our tests, it missed measured formation enthalpies by 0.08 eV per atom and volumes by 2% on average. Its competing phases and elements may have used one too. Put on one zero, their energies agreed within 0.13 meV per atom in nine of ten, but about one magnetic run in fifty ended in another state."}, "notes": ["A learned potential took the relaxation's first steps, and DFT finished it. No distortion of lower symmetry was looked for, except any that an order of spins or orbitals brings, so the crystal may be unstable against one.", "The hull is built from a list of measured and predicted phases of these elements, in the same method. Most of those were relaxed by a learned potential and then loosely by DFT, which in a few left the potential's cell as it was.", "In our tests the cohesive energies of 22 transition metals missed by 0.4 eV per atom on average, and a compound carries its elements' errors in proportion.", "The states at the Fermi level are averaged over about 0.1 eV.", "Our list of phases has no other structure of this formula, so none was compared.", "Without a U, r²SCAN can turn an insulating sulfide or selenide with moments into a metal, as r²SCAN did GaV₄S₈ in our tests, though most such metals had no gap in HSE06 either.", "r²SCAN can give a metal moments that are too large, or that the real one lacks, and can choose the wrong order."], "caution": "Some of these results are doubtful; see the notes after them.", "structure": {"cell": {"a": 5.593, "c": 11.507}, "sites": [["Cu", "2a", 0, 0, 0], ["Zn", "4d", 0, 0.5, 0.25], ["Mn", "2b", 0, 0, 0.5], ["Se", "8i", 0.2436, 0.2436, 0.1247]], "relaxed_in": "r²SCAN", "before_relaxation": {"source": "a calculated one from the Alexandria database", "space_group": "I-42m", "cell": {"a": 5.634, "c": 11.598}, "sites": [["Cu", "2a", 0, 0, 0], ["Zn", "4d", 0, 0.5, 0.25], ["Mn", "2b", 0, 0, 0.5], ["Se", "8i", 0.2466, 0.2466, 0.123]]}}, "values": {"formation_energy_eV_per_atom": -0.677, "energy_above_hull_meV_per_atom": 39, "cohesive_energy_eV_per_atom": 3.2, "band_gap_eV": 0.0, "states_at_fermi_level_per_eV_per_atom": 0.34, "unenhanced_sommerfeld_coefficient_mJ_per_K2_per_mol_of_atoms": 0.81, "density_g_per_cm3": 5.21, "volume_Å3_per_atom": 22.5, "magnetic_order": "ferromagnetic", "kind_of_order_is_decided_in_this_method": true, "net_moment_μB_per_formula_unit": 4.0, "dimensions_of_bonding": 3, "is_polar": false, "nearest_neighbours_Å": {"Cu–Se": 2.4, "Zn–Se": 2.45, "Mn–Se": 2.48}, "neighbours": {"Cu": "4 Se at 2.40 Å [CuSe₄ tetrahedron]", "Zn": "4 Se at 2.45 Å [ZnSe₄ tetrahedron]", "Mn": "4 Se at 2.48 Å [MnSe₄ tetrahedron]", "Se": "1 Cu at 2.40 Å, 2 Zn at 2.45 Å and 1 Mn at 2.48 Å"}, "shortest_distances_of_other_pairs_Å": {"Cu–Mn": 3.95, "Zn–Zn": 3.95}, "lowest_mixture_of_other_formulas": [{"formula": "ZnSe", "space_group": "F-43m", "share_of_atoms": 0.5, "formation_energy_eV_per_atom": -0.851, "structure_is_from": "the Materials Project"}, {"formula": "CuMn2Se4", "space_group": "Fd-3m", "share_of_atoms": 0.219, "formation_energy_eV_per_atom": -0.651, "structure_is_by_analogy": true}, {"formula": "Cu3Se2", "space_group": "P-42_1m", "share_of_atoms": 0.156, "formation_energy_eV_per_atom": -0.191, "structure_is_from": "the Materials Project"}, {"formula": "MnSe", "space_group": "F-43m", "share_of_atoms": 0.125, "formation_energy_eV_per_atom": -0.94, "structure_is_from": "the Materials Project"}], "energy_above_that_mixture_meV_per_atom": 39}, "notes_on_the_results": {"notes": ["Through its 4 Se, Cu shares corners with 8 Zn and 4 Mn. Through its 4 Se, Zn shares corners with 4 Cu, 4 Zn (Zn–Se–Zn 108°) and 4 Mn. Through its 4 Se, Mn shares corners with 4 Cu and 8 Zn.", "The formation energy is relative to fcc Cu, hcp Zn, antiferromagnetic δ-Mn (lower in r²SCAN than its usual form) and trigonal Se.", "The MnSe in the mixture lies 40 meV per atom below its usual form, which is in space group Fm-3m (COD 1541251).", "The Mn ions lie on a symmetry axis and, by a rough count from the net moment, may have their d level partly filled. Uniform strains that split it led to no clearly lower state, but no run started from a Jahn–Teller distortion that alternates from ion to ion. So r²SCAN could have missed a gap that needs such a distortion, or an order of the orbitals or charges."]}, "run_times": {"relaxation_and_ground_state": ["The learned potential PET-OMat, first guess at the structure, which DFT may not use (8 atoms): 8 s on 4 vCPUs (Intel Xeon).", "r²SCAN single point, 8 runs (8 atoms, spin-polarised): from 16 s (75 k-points) to 53 s (600 k-points) on 4 vCPUs (AMD EPYC), summing to 3.6 min.", "r²SCAN single point, 5 runs (spin-polarised): from 13 s (16 atoms, 128 k-points, light settings) to 2.4 min (32 atoms, 128 k-points, light settings) on 16 vCPUs (AMD EPYC), summing to 4.4 min.", "r²SCAN relaxation, 2 runs (spin-polarised, 5 steps): 16 s (8 atoms, 200 k-points) and 40 s (16 atoms, 128 k-points) on 16 vCPUs (AMD EPYC).", "r²SCAN single point with band energies, 2 runs (8 atoms, 600 k-points, spin-polarised): 17 s (bands at 6 k-points) and 28 s (bands at 114 k-points) on 16 vCPUs (AMD EPYC).", "Together these used 1.9 vCPU-hours."]}}